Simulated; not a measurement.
{"formula": "Bi2OS2", "space_group": "P4/nmm", "property": "point defect", "of": {"defect": "O vacancy"}, "method": {"name": "r²SCAN+rVV10 supercell at one k-point, searched from several starting structures in PBEsol, corrected for its size, and set against HSE06's band edges", "program": "VASP 6.6.1, with our DFT code for the band edges and the permittivity, and pydefect 0.10.1 for the correction", "known_error": "Seven anion vacancies' levels were 0.6 eV from measured ones on average; formation energies were 0.5 eV off for Schottky and Frenkel pairs, nearly all in halides, and a like calculation of neutral oxygen vacancies was 0.8 eV off."}, "notes": ["The remaining notes are on the crystal's structure and ground state.", "The ground state's two gaps alone don't show whether spin–orbit coupling has inverted the bands.", "Without spin–orbit coupling, the gap in r²SCAN+rVV10 of a compound of Pb, Bi or Po can be far wider than the real one, as it is in PbTe and Bi₂Te₃.", "With spin–orbit coupling a gap in r²SCAN+rVV10 is usually too narrow, unless the bands are inverted, so it needn't be nearer the real one than the gap without."], "caution": "Some of these results are doubtful; see the notes after them.", "values": {"host_band_gap_eV": 1.28, "stable_charges": [2, 1, 0], "further_charges_may_be_stable": true, "transition_levels": [{"charges": "+2/+1", "above_valence_band_eV": 1.28, "below_conduction_band_eV": 0.0, "kind": "shallow donor"}, {"charges": "+1/0", "above_valence_band_eV": 1.28, "below_conduction_band_eV": 0.0, "kind": "shallow donor"}], "formation_energy_with_fermi_level_at_valence_band_top_eV": {"+2": -1.29, "+1": -0.02, "0": 1.26}, "formation_energy_with_fermi_level_in_mid_gap_eV": -0.01, "growth_for_these_energies": {"favours_the_defect": "most", "chemical_potentials_from_elements_at_0_K_eV": {"O": -2.43}, "in_equilibrium_with": ["elemental Bi", "solid Bi₂S₃ from the Materials Project"]}, "opposite_growth": {"chemical_potentials_from_elements_at_0_K_eV": {"O": -2.08}, "in_equilibrium_with": ["solid Bi₂S₃ from the Materials Project", "solid Bi₂O₂(SO₄) from OQMD"], "adds_to_formation_energy_eV": 0.34}}, "structure": {"origin_choice": 2, "cell": {"a": 3.948, "c": 13.913}, "sites": [["Bi", "2c", 0.25, 0.25, 0.0898], ["Bi", "2c", 0.25, 0.25, 0.6331], ["O", "2a", 0.75, 0.25, 0], ["S", "2c", 0.25, 0.25, 0.3924], ["S", "2c", 0.25, 0.25, 0.8129]], "relaxed_in": "r²SCAN+rVV10", "starting_structure": "a calculated one from the Materials Project"}, "ground_state": {"method": "r²SCAN+rVV10", "program": "our DFT code", "energy_above_hull_meV_per_atom": 0, "magnetic_order": "none"}, "notes_on_the_results": {"notes": ["Charges from +2 to 0 were calculated, in a supercell of 80 atoms whose images lie 11.2 Å apart. There, at one mean-value k-point, away from Γ, VASP relaxed six defect structures with PBEsol, and then, with r²SCAN+rVV10, the best at each charge that the defect held. A relaxation stops, often at its first step in the second functional, once it is predicted to gain under 4 meV more in the first or 8 meV in the second, and that gain is counted. One that runs out of steps may have up to 50 meV left. The size correction (after Kumagai and Oba) uses a static permittivity of 27 to over 200 by axis.", "Aligned by the mean electrostatic potential, HSE06's valence-band top lies 0.19 eV below r²SCAN+rVV10's, and its conduction-band bottom 0.02 eV above r²SCAN+rVV10's, whose gap is 1.08 eV with the supercell's settings. These values leave out spin–orbit coupling, which narrows the ground state's gap by 0.59 eV. Unless it is said below, a deep level stays put while those edges move, so its depth changes by that edge's shift.", "The level (+2/+1) is shallow: no deeper state of its electron was found by a search that began in PBEsol, and a hydrogen-like model with a calculated band mass of 0.28 free-electron masses binds it by under 0.01 eV. The level (+1/0) is shallow: no deeper state of its electron was found by a search that began in PBEsol, and a hydrogen-like model with a calculated band mass of 0.28 free-electron masses binds it by under 0.01 eV.", "At a charge of +2, its 4 nearest Bi (at first 2.34 Å away) move about 0.3 Å outwards, and its 4 nearest O (at first 2.79 Å away) move about 0.05 Å inwards.", "No run was made at a negative charge, since the search stops where PBEsol shows no level of the defect's own for more electrons, so such a state isn't ruled out.", "With the Fermi level at the valence-band top, S on O's site and a distant vacancy of S together cost 0.6 eV less, so there this vacancy may turn into such a pair.", "O₂ is taken as no richer than at 1000 K and 1 bar, and all else is at 0 K. With the Fermi level less than 0.65 eV above the valence-band top its energy is below zero, so it would form until it had pushed the Fermi level back."]}, "run_times": {"this_property": ["Our DFT code, r²SCAN single point, 2 runs (10 atoms): 5 s (50 k-points) and 6 s (196 k-points) on 4 vCPUs.", "Our DFT code, r²SCAN single point with band energies, 7 runs (10 atoms): from 5 s (50 k-points, bands at 7 k-points) to 9 s (50 k-points, bands at 10 k-points) on 4 vCPUs, summing to 52 s.", "Our DFT code, HSE06 single point with band energies (10 atoms, 98 k-points, bands at 2 k-points): 31 s on 16 vCPUs (AMD EPYC).", "Our DFT code, r²SCAN DFPT Γ-point phonons, permittivity and Born charges with their ground state (10 atoms, 128 k-points, 672-point k-mesh for the field's response in a reduced basis): 4.5 min on 16 vCPUs (AMD EPYC).", "Our DFT code, r²SCAN DFPT Γ-point phonons with their ground state (10 atoms, 400 k-points): 4.0 min on 16 vCPUs (AMD EPYC).", "pydefect, finite-size charge corrections, 6 runs: 3 to 4 s each on 4 vCPUs (AMD EPYC), summing to 22 s.", "Its runs, timed or not, include those on the perfect crystal, and any on an element, but not those behind its hull of competing phases."]}}